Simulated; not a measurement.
{"formula": "Ba2CuF6", "space_group": "Cmce", "property": "lattice thermal conductivity", "of": {"temperature_K": 600}, "method": {"name": "the phonons' Boltzmann equation with three-phonon, four-phonon and isotope scattering but none by spins, and wave-like tunnelling between branches, on forces from r²SCAN", "program": "The DFT code, phono3py 4.13 and FourPhonon 1.3, with our own scripts for the force constants", "known_error": "In our tests near 300 K, some in PBEsol, crystals that were too anharmonic for this method or had imaginary modes came out at 0.3 to 4 times the measured value."}, "notes": ["The forces are those of the ferromagnetic state that was calculated, at 0 K. Heat that the spins carry is left out, and so is their scattering of phonons. That scattering would lower the lattice's part, above all where the spins are disordered. In our test at 300 K, MnF₂, MnO and MnTe, and NiO and Fe₂O₃ with a U, came out at 0.7 to 1.4 times their measured conductivities, but Cr₂O₃ at 3.4 times.", "An element's sites are numbered in the order in which the structure lists them.", "Wavevectors q are in the reciprocal axes of the conventional cell.", "The remaining notes are on the crystal's structure and ground state.", "r²SCAN can choose the wrong magnetic order, or give one to a crystal that really has none."], "caution": "Some of these results are doubtful; see the notes after them.", "values": {"conductivity_W_per_m_K": null}, "structure": {"cell": {"a": 15.785, "b": 5.831, "c": 5.925}, "sites": [["Ba", "8d", 0.35, 0, 0], ["Cu", "4a", 0, 0, 0], ["F", "8d", 0.1188, 0, 0], ["F", "8e", 0.25, 0.248, 0.25], ["F", "8f", 0, 0.2156, 0.6687]], "relaxed_in": "r²SCAN", "starting_structure": "a calculated one from the Alexandria database"}, "ground_state": {"method": "r²SCAN", "program": "dft", "energy_above_hull_meV_per_atom": 0, "magnetic_order": "ferromagnetic", "kind_of_order_is_decided_in_this_method": false}, "notes_on_the_results": {"notes": ["The conductivity isn't settled, since in displacements as large as thermal motion's at 600 K the cubic forces are 30.9% of the harmonic ones, and we trust force constants of the lattice at rest only up to 30%. The fitted force constants give no imaginary phonon.", "Its phonons' widths are on average 20.3% of their frequencies, counting none as over 100%, where we trust this perturbation theory only up to 8%. Without four-phonon scattering, whose calculated rates are unsure once they are so high, the mean width would be 10.6%. The solution itself came to 0.67 W/(m K), as a mean over directions. That and the figures below may be far off, and count as no values. In our tests, crystals that were too anharmonic mostly came out at 0.4 to 0.9 times their measured conductivities, but CuI at 4 times. The force constants were fitted to the forces in 78 randomly displaced supercells, with Born charges found by perturbation theory with PBEsol+U, on the crystal as relaxed in that, with a U of 7 eV on Cu.", "By direction, the solution came to 0.64 W/(m K) along a, 0.73 along b and 0.65 along c.", "The heat capacity is 2.66 MJ/(m³ K). In displacements as large as classical thermal motion's, the cubic forces are 31% of the harmonic ones. The strongest bonds set that figure, which says little of a loosely held atom. Over all the modes, most of which carry little heat, the phonons' widths are on average 20.3% of their frequencies, and would be 10.6% without four-phonon scattering. Four-phonon collisions make 39% of the scattering of those that carry the heat.", "Half of the heat is carried by phonons below 54 cm⁻¹, and nine tenths below 270, in a spectrum that reaches 550 and whose widest gap runs from 369 to 416. Half is carried by free paths of over 0.97 nm, in modes that hold 1.8% of the heat capacity. Half is carried by phonons that are faster than 1.7 km/s, and half by those that live longer than 0.59 ps. These medians follow whichever modes still carry the heat, so more scattering can raise them.", "By frequency, in steps of 50 cm⁻¹ from zero, the shares of the heat are 48, 21, 6, 2, 9, 6 and 5%, with 3% above 350. By branch, counted from the lowest at each wavevector, the first 6 carry 16, 24, 14, 5, 2 and 1%, and the other 48 together 39%.", "These are the 8 modes with the largest shares of the heat on this mesh of 378 wavevectors, each with its number of equivalent wavevectors, its frequency, speed and lifetime, and their joint share: branch 3 at q = (1/3, 0, 0), ×2, 28 cm⁻¹, 3.9 km/s, 6.7 ps, 6.2%; branch 2 at q = (0, 0, 1/7), ×2, 20 cm⁻¹, 2.5 km/s, 9.7 ps, 4.3%; branch 2 at q = (0, 1/9, 0), ×2, 16 cm⁻¹, 2.5 km/s, 12 ps, 3.8%; branch 3 at q = (0, 0, 1/7), ×2, 30 cm⁻¹, 3.6 km/s, 1.6 ps, 1.5%; branch 2 at q = (1/3, 1/9, 1/7), ×8, 25 cm⁻¹, 1.9 km/s, 1.9 ps, 1.3%; branch 3 at q = (2/3, 0, 0), ×2, 54 cm⁻¹, 3.5 km/s, 2.2 ps, 1.2%; branch 1 at q = (0, 1/9, 0), ×2, 15 cm⁻¹, 2.4 km/s, 3.9 ps, 1.2%; branch 1 at q = (1/3, 1/9, 0), ×4, 18 cm⁻¹, 1.8 km/s, 3.4 ps, 1.1%. The modes nearest Γ also stand for the longer waves that the mesh misses, so their shares, and those of the lowest frequencies, depend on the mesh. The four-phonon rates are sampled at random, so the lifetime and share of a mode that is scattered mostly that way can be far off.", "It would be 30% higher without four-phonon scattering, the same with one isotope of each element, and the same by relaxation times, which treat every collision as resisting the flow. Tunnelling between modes gives 65% of it, or 0.43 W/(m K), which is left out of the shares of the heat above. Our own correction for the longest sound waves, which phono3py's mesh samples poorly, gives 4% of the conductivity. In grains of 100 nm, whose walls scatter every phonon, it is 0.66 W/(m K), or 99% as much. That includes 0.43 W/(m K) of tunnelling, which was calculated again with the walls' scattering added to the modes' widths. Of the heat in those grains, tunnelling aside, half is carried below 56 cm⁻¹ and nine tenths below 272, and the lowest three branches carry 51%. With tunnelling, the conductivity within such a grain is 0.62 W/(m K) along a, 0.72 along b and 0.63 along c. Tunnelling isn't calculated again for the mean values without four-phonon scattering and with one isotope of each element, but is held at 0.43 W/(m K).", "By the fitted force constants, the lowest optical mode at Γ is 32 cm⁻¹, with 76% of its kinetic energy on F (48% on F1 and 20% on F3) and 24% on Ba; and the lowest mode of the waves that double the cell, at the zone-boundary point q = (1, 0, 0), is 27 cm⁻¹, moving the atoms mostly along c, with 77% of its kinetic energy on Ba and 23% on F. Under 40 cm⁻¹ the fit can be off by tens of cm⁻¹, and can hide a weak instability. A mode can be low because its atoms are heavy, so these shares needn't show which atom is held most loosely.", "At 600 K its phonons are strongly damped. Heat then also shifts their frequencies, which is left out, and can change the value by a third or more.", "A separate calculation of its harmonic spectrum, by frozen waves, found no imaginary mode at its own wavevectors.", "The remaining notes are on the crystal's structure and ground state.", "The magnetic order is undecided, since the lowest states are too close to rank with confidence.", "Without a U, the gap in r²SCAN of a compound with moments on an open d shell can be several times too narrow."]}, "run_times": {"this_property": ["Drawing of randomly displaced supercells: 1 s on 4 vCPUs (AMD EPYC).", "r²SCAN single point, 82 runs (spin-polarised): from 11 s (54 atoms, 2×2×2 k-mesh) to 2.1 min (90 atoms, 12 k-points) on 16 vCPUs, summing to 65 min.", "PBEsol+U single point, 5 runs (18 atoms, spin-polarised): from 9 s (24 k-points, light settings) to 76 s (160 k-points) on 4 vCPUs, summing to 2.6 min.", "PBEsol+U search for the lowest filling of the orbitals, 2 runs (18 atoms, 15 k-points, spin-polarised, light settings): 16 to 71 s each on 4 vCPUs.", "PBEsol+U relaxation (18 atoms, 36 k-points, spin-polarised, 6 steps): 20 s on 16 vCPUs (Intel Xeon).", "PBEsol+U single point with band energies, 2 runs (18 atoms, 160 k-points, spin-polarised): 17 s (bands at 4 k-points) and 31 s (bands at 63 k-points) on 16 vCPUs (Intel Xeon).", "PBEsol+U DFPT permittivity and Born charges with their ground state (18 atoms, 36 k-points, further k-points of its own for the field's response, spin-polarised): 70 s on 16 vCPUs (AMD EPYC).", "phono3py and FourPhonon, phonon Boltzmann transport with three-phonon scattering and randomly sampled four-phonon processes, after a fit of force constants to given forces (18 atoms, 378 three-phonon q-points): 3.4 min on 16 vCPUs (AMD EPYC).", "Together these used 19 vCPU-hours."]}}